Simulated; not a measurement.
{"formula": "Ti2Nb5", "space_group": "I4/mmm", "property": "magnetic ordering temperature, exchange couplings and magnons", "method": {"name": "r²SCAN linear response, with a classical Monte Carlo", "program": "The DFT code and UppASD 6.0.2"}, "notes": ["The spins are turned slightly, with all the electrons free to relax, and the energy is mapped on E = −Σ J e·e over pairs of unit vectors, so a positive J favours parallel spins.", "The model leaves out anisotropy, which can hold a collinear order against a small gain.", "The Curie–Weiss temperature is much rougher than an ordering temperature, and can have the wrong sign where couplings compete.", "A coupling's neighbours are the number of such pairs that an atom of its first site has, on average.", "The remaining notes are on the crystal's structure and ground state.", "r²SCAN can give a metal moments that are too large, or that the real one lacks, and can choose the wrong order."], "caution": "Some of these results are doubtful; see the notes after them.", "structure": {"cell": {"a": 3.3, "c": 22.97}, "sites": [["Ti", "4e", 0, 0, 0.287], ["Nb", "2a", 0, 0, 0], ["Nb", "4e", 0, 0, 0.1425], ["Nb", "4e", 0, 0, 0.4275]], "relaxed_in": "r²SCAN", "starting_structure": "a calculated one from the Alexandria database"}, "values": {"neel_temperature_K": null, "mean_field_temperature_K": null, "curie_weiss_temperature_K": 137, "model_keeps_the_order": false, "magnon_bandwidth_meV": null, "mean_spins_with_what_they_induce_μB": {"Ti": 1.2}, "chief_couplings": [{"pair": "Ti–Ti", "distance_Å": 2.89, "neighbours": 4, "spins": "half opposed", "J_meV": 20.3}, {"pair": "Ti–Ti", "distance_Å": 3.3, "neighbours": 4, "spins": "opposed", "J_meV": -17.2}, {"pair": "Ti–Ti", "distance_Å": 4.67, "neighbours": 2, "spins": "parallel", "J_meV": 3.8}, {"pair": "Ti–Ti", "distance_Å": 4.67, "neighbours": 2, "spins": "parallel", "J_meV": 1.1}, {"pair": "Ti–Ti", "distance_Å": 5.49, "neighbours": 4, "spins": "opposed", "J_meV": 1.6}, {"pair": "Ti–Ti", "distance_Å": 5.49, "neighbours": 4, "spins": "parallel", "J_meV": -0.1}, {"pair": "Ti–Ti", "distance_Å": 7.2, "neighbours": 2, "spins": "parallel", "J_meV": 1.8}, {"pair": "Ti–Ti", "distance_Å": 7.2, "neighbours": 2, "spins": "opposed", "J_meV": -1.6}, {"pair": "Ti–Ti", "distance_Å": 7.38, "neighbours": 4, "spins": "opposed", "J_meV": -0.8}, {"pair": "Ti–Ti", "distance_Å": 7.38, "neighbours": 4, "spins": "opposed", "J_meV": 0.6}, {"pair": "Ti–Ti", "distance_Å": 8.58, "neighbours": 4, "spins": "opposed", "J_meV": 1.2}, {"pair": "Ti–Ti", "distance_Å": 8.58, "neighbours": 4, "spins": "parallel", "J_meV": 0.2}, {"pair": "Ti–Ti", "distance_Å": 9.77, "neighbours": 1, "spins": "opposed", "J_meV": 1.8}, {"pair": "Ti–Ti", "distance_Å": 9.77, "neighbours": 8, "spins": "half opposed", "J_meV": -0.2}]}, "ground_state": {"method": "r²SCAN", "program": "dft", "energy_above_hull_meV_per_atom": 29, "magnetic_order": "antiferromagnetic"}, "notes_on_the_results": {"notes": ["In this calculation it is a metal.", "All of one atom's couplings add up to: Ti +72.3 meV. In such a sum each counts as positive where it favours this order. The model fades them out between 12 and 24 Å, and each sum is of the faded ones, though the chief couplings are given whole. Pairs that the crystal's symmetry relates have different couplings in this order, which no Heisenberg model on a rigid lattice would give. One cause may be that the order strains the cell, so that the pairs' lengths differ from those listed by up to 0.10 Å. The couplings are therefore averaged, and then add up to: Ti +80.6 meV. In the model, parallel spins lie 23 meV per spin above this order, with the structure held.", "Cooled in UppASD, the model ends in a spiral or canted state, 0.93 meV per spin below this order. That gain is 2.3% of the cooled state's energy. In that state the Ti–Ti pairs at 2.89 Å that are opposed in this order have a mean cosine of +1.00, and the Ti–Ti pairs at 2.89 Å that are parallel in this order have a mean cosine of −0.94. That is for the averaged couplings. With those that were calculated, a small turn lowers this order's energy markedly, so a canted state or another order may lie lower.", "In a classical Monte Carlo (UppASD) the cooled state orders at 146 K, against 318 K in mean field. Since that state isn't the collinear order that was calculated, neither of its temperatures is given as a value. Couplings from small turns may not hold so far from the calculated order, so they suggest only that turning some spins would lower it. In one direction its order has next to no stiffness, since its layers or chains are hardly coupled or since couplings cancel, and a lone layer or chain of such spins never quite orders. So the Monte Carlo's figure is only an estimate: the temperature at which the order spreads across the finite sample that was simulated, or across one of its layers. Whether and where the real crystal orders would depend on its anisotropy and on quantum fluctuations, which are left out.", "The response is on a k-mesh of 495 points, with a smearing of 0.1 eV.", "A metal's distant couplings converge slowly. In our test on 142 metals of up to 16 atoms, by the force theorem, a k-mesh 1.5 times as fine, with the couplings faded out by 36 Å, changed the mean-field temperature by a median 1%. It changed those stiffnesses and magnon speeds that we would give as values by a median 3%, and one in ten by over 14%, and it reversed the order's stability against small turns in 9 of the metals.", "The remaining notes are on the crystal's structure and ground state.", "In its magnetic order, a distortion strains the crystal by up to 1.3%, which is averaged out in the structure that is given."]}, "run_times": {"this_property": ["r²SCAN single point (14 atoms, 60 k-points, spin-polarised, light settings): 16 s on 4 vCPUs (AMD EPYC).", "r²SCAN single point with exchange couplings (14 atoms, 495 k-points, spin-polarised): 12 min on 16 vCPUs (Intel Xeon).", "UppASD, classical Heisenberg Monte Carlo temperature scan with the model's ground state (4 spins and 1,776 couplings per cell, supercells of some thousands of spins): 15 min on 2 vCPUs (Intel Xeon).", "Together these used 3.7 vCPU-hours."]}}